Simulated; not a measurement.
{"formula": "Sr3Rh3P2", "space_group": "Pnma", "property": "plasma frequency and Fermi velocity", "method": {"name": "r²SCAN", "program": "The DFT code and BoltzTraP2 26.3.1", "known_error": "In our tests on 28 metals, its plasma frequencies missed the measured ones by 13% in the median and were mostly too high, most of all in the magnets Fe and FeSn, at 1.7 and 2.6 times the measured."}, "notes": ["BoltzTraP2 interpolated the bands from 980 irreducible k-points. The sums over the Fermi surface are at 300 K, without spin–orbit coupling. The plasma frequency is Drude's, unscreened. All electrons are taken to have one mean free path λ, which isn't calculated. Correlations that make electrons heavier are left out."], "structure": {"cell": {"a": 7.812, "b": 14.716, "c": 5.888}, "sites": [["Sr", "4c", 0.1658, 0.25, 0.0917], ["Sr", "8d", 0.0189, 0.1091, 0.6298], ["Rh", "4c", 0.322, 0.25, 0.517], ["Rh", "8d", 0.1439, 0.0379, 0.1135], ["P", "8d", 0.1413, 0.5929, 0.8748]], "relaxed_in": "r²SCAN", "starting_structure": "a calculated one from the Alexandria database"}, "values": {"plasma_frequency_eV": 1.85, "rms_fermi_velocity_1e5_m_per_s": 2.65, "resistivity_times_mean_free_path_1e-16_ohm_m2": 42.8, "lowest_plasma_frequency_eV": 1.45, "highest_plasma_frequency_eV": 2.43, "resistivity_times_mean_free_path_along_best_axis_1e-16_ohm_m2": 27.7, "resistivity_times_mean_free_path_along_worst_axis_1e-16_ohm_m2": 61.8}, "ground_state": {"method": "r²SCAN", "program": "dft", "energy_above_hull_meV_per_atom": 42, "magnetic_order": "none"}, "notes_on_the_results": {"notes": ["The plasma frequency is 2.43 eV along b, 1.48 along c and 1.45 along a, with a root mean square of 1.85. On their own k-mesh, these sums have 0.39 states per eV and atom at the Fermi level.", "The resistivity times λ is 27.7 × 10⁻¹⁶ Ω m² along b, 56.4 along a and 61.8 along c, with a harmonic mean of 42.8."]}, "run_times": {"this_property": ["r²SCAN single point with band energies, 10 runs (32 atoms, 105 k-points): from 44 s (bands at 162 k-points) to 3.8 min (bands at 320 k-points) on 16 vCPUs, summing to 21 min.", "BoltzTraP2, band interpolation and Boltzmann transport, 5 runs (32 atoms, 10 bands): from 1 s (30 irreducible k-points) to 5 s (980 irreducible k-points) on 4 vCPUs (AMD EPYC), summing to 13 s.", "Together these used 5.7 vCPU-hours."]}}